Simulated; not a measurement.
{"formula": "Mg6PtAu", "space_group": "R-3m", "property": "Mössbauer parameters", "of": {"nucleus": "197Au"}, "method": {"name": "r²SCAN", "program": "dft", "known_error": "Those of linear gold(I) were 11 to 38% too small, and those of square-planar gold(III) up to 1.9 mm/s off, most of all where the measured one is near zero."}, "notes": ["Spin–orbit coupling is left out, which can move the gradients at and beside Pt and Au. In our tests it moved some heavy elements' by next to nothing, and Bi's in Bi₂Se₃ by over half.", "The line was fitted to shifts from −1.47 to +2.45 mm/s, so one outside that range may be further off."], "structure": {"cell": {"a": 4.664, "c": 22.872}, "sites": [["Mg", "6c", 0, 0, 0.1234], ["Mg", "6c", 0, 0, 0.2516], ["Mg", "6c", 0, 0, 0.3735], ["Pt", "3a", 0, 0, 0], ["Au", "3b", 0, 0, 0.5]], "relaxed_in": "r²SCAN", "starting_structure": "a calculated one from the Alexandria database"}, "values": {"sites": {"Au": {"isomer_shift_mm_per_s": null, "quadrupole_splitting_mm_per_s": 0.07}}}, "ground_state": {"method": "r²SCAN", "program": "dft", "energy_above_hull_meV_per_atom": 87, "magnetic_order": "none"}, "notes_on_the_results": {"notes": ["The parameters are for atoms at rest. Velocities are for the γ ray of 77.3 keV. The splitting has the sign of eQVzz, for the ground level's tabulated quadrupole moment Q of +547 mb (Stone, IAEA, INDC(NDS)-0833, 2021).", "At Au the isomer shift comes out as +4.43 mm/s.", "At Au, a coarser mesh of k-points changes the quadrupole splitting by 0.03 mm/s.", "So its gradient, in 10²¹ V/m², isn't given as a value: Vzz = +0.65 along c (towards a neighbouring Mg) and η = 0.", "By Löwdin's projections in the DFT code, Au's d orbitals hold 9.80 electrons, and dxy + dx²−y² − (dxz + dyz)/2 − dz² is 0.00, with z along the axis of Vzz. These counts move charge from anions to cations, so they compare only between sites with like neighbours, and to about 0.03 electron. A positive imbalance makes Vzz more positive, but uneven p orbitals, which aren't counted, often outweigh it.", "The isomer shift is against a source in Pt, from the density at the nucleus by a straight line that is fitted to the measured shifts of 12 sites. It misses those by nearly a fifth of their range, so the shift isn't given as a value."]}, "run_times": {"this_property": ["r²SCAN single point with electric field gradients (8 atoms, 2,916 k-points): 50 s on 4 vCPUs (Intel Xeon).", "r²SCAN single point with electric field gradients on a coarser k-mesh as a check (8 atoms, 1,372 k-points): 36 s on 4 vCPUs (Intel Xeon).", "r²SCAN single point (8 atoms, 784 k-points): 24 s on 4 vCPUs (Intel Xeon).", "Together these used 7.3 vCPU-minutes."]}}